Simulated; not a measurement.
{"formula": "LaAgIn2", "space_group": "I4/mmm", "property": "optical response and colour of a metal", "method": {"name": "r²SCAN", "program": "dft", "known_error": "In our tests on 21 metals, its reflectance near 633 nm missed the measured one by 4 percentage points in the median, but by 19 to 28 in copper, TiN and AuAl₂, and in an earlier test by 38 in VN."}, "notes": ["The spectrum is that of independent particles, without local fields or spin–orbit coupling. The free electrons' damping isn't calculated, but taken as 0.1 eV. The transitions between bands are smeared by 0.1 eV, and their lifetimes, which would smooth peaks and dips, are left out.", "A reflectance is a flat surface's at normal incidence, and the colour is that of its mirror reflection in daylight. They and ε are means over polarisations. The film is free-standing and has that mean ε, and the sunlight is AM1.5G. The sphere is far smaller than the wavelength, and a value for a range is a mean over photon energy.", "r²SCAN puts the filled d bands of Ag too high, so any transitions from them begin too low, in a true metal by some tenths of an eV. r²SCAN misplaces the f levels of La, so the transitions from or to them are unreliable.", "The lowest plasmon is taken as the first energy at which ε₁ rises through zero with an ε₂ under 2, or under 5 if that zero is sharp. The strongest peak of energy loss can lie far higher. Over 8 eV ε₁ often grazes zero, so the plasmon can be many eV wide, and another zero could have counted. Its energy hasn't been tested against measurement."], "structure": {"cell": {"a": 4.873, "c": 17.19}, "sites": [["La", "4e", 0, 0, 0.1333], ["Ag", "4d", 0, 0.5, 0.25], ["In", "4c", 0, 0.5, 0], ["In", "4e", 0, 0, 0.3545]], "relaxed_in": "r²SCAN", "starting_structure": "a guess, made by putting other elements into a known structure and scaling its cell"}, "values": {"unscreened_plasma_energy_of_free_electrons_eV": 4.1, "least_unscreened_plasma_energy_over_polarisations_eV": 3.31, "polarisation_of_plasmon_and_onset": "across c", "lowest_plasmon_eV": 11.51, "interband_onset_eV": null, "reflectance_percent": {"450 nm": 58, "550 nm": 67, "633 nm": 68, "650 nm": 69}, "permittivity_at_633_nm": {"ε1": -12, "ε2": 18}, "interband_ε2": {"0.5 eV": 65, "0.75 eV": 54, "1 eV": 59, "1.25 eV": 41, "1.5 eV": 31, "2 eV": 17, "3 eV": 7.9, "5 eV": 6.6}, "plasmonic_quality_−ε1/ε2_at_633_nm": 0.69, "colour_CIELAB": {"L*": 85, "a*": -2, "b*": 7, "C*": 7}, "sunlight_absorbed_by_an_opaque_piece_percent": 33, "daylight_through_a_10_nm_film_percent": 26, "width_of_hyperbolic_range_eV": 0.0, "absorption_of_a_small_sphere_in_water_um2_per_um3": {"400 to 700 nm": 21, "700 to 1350 nm": 3.7}, "mean_interband_ε2_from_800_to_2500_nm": 49}, "ground_state": {"method": "r²SCAN", "program": "dft", "energy_above_hull_meV_per_atom": 38, "magnetic_order": "none"}, "notes_on_the_results": {"notes": ["The free electrons' plasma energy is 4.10 eV (4.4 across c and 3.3 along c). The plasmon is given for light polarised across c, where the crystal conducts best. That polarisation's ε₁ first rises through zero at 4.03 eV, but with an ε₂ of 8.2 that is too damped to count as a plasmon. The lowest zero that is sharp, or has little loss, is the plasmon at 11.51 eV.", "For light polarised across c, the ε₂ of the transitions between bands is already over 1 at 0.3 eV, the lowest energy that is looked at, so no onset is given. A clear window, in which it stays under 1 just above the plasmon, is looked for only where the plasmon lies under 5 eV.", "At 633 nm, depending on the polarisation, it reflects 70% across c and 65% along c, a contrast of 5 points.", "The absorption of a small sphere of it in water has no strong, clear peak between 0.5 and 5 eV, but rises to 80 μm² per μm³ by 5 eV. The sphere's plasmon needs ε₁ near −3.5 and a small ε₂.", "From 0.45 eV to 0.90 eV, ε₁ is negative for one polarisation and positive for another. But to count as hyperbolic it has to be larger in size than ε₂ in both, and no such range is 0.05 eV wide. Within that stretch it comes nearest at 0.76 eV, where ε is −13 + 48i across c and 13 + 75i along c.", "The remaining notes are on the crystal's structure and ground state.", "Another structure of this formula, one from Alexandria in space group Cmcm, lies 33 meV per atom below the crystal."]}, "run_times": {"this_property": ["r²SCAN single point with independent-particle optics (8 atoms, 392 k-points, 196-point k-mesh for the optics, 138 bands, k·p interpolation between the k-points): 1.8 min on 4 vCPUs (Intel Xeon)."]}}